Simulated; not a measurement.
{"step": "NH3* → NH2* + H*", "face": "RuAl(110)", "about": "Part of a network of reactions for the thermal atomic layer deposition of RuAl on itself. The slab was cut from the crystal at rev-vdW-DF2's lattice (a = 2.993 Å), and is 6.3 Å thick, with its lowest 50% of atoms held and Al and Ru outermost. In rev-vdW-DF2 its surface energy is 42% above that of the lowest face that was tried, (100), at chemical potentials midway between those of the film's equilibria with its two neighbouring solids. In rev-vdW-DF2's tests of this slab with Cl, CO and an adatom, a finer k-mesh than the energies' moved an energy of adsorption by up to 0.007 eV (0.4%), a wider cell (where the site was the same) by 0.01 eV (0.6%), and more held layers by 0.05 eV (2.7%), where the percentages are of those energies' mean size. The clean slab has no moment in rev-vdW-DF2, but r²SCAN+rVV10 has a magnetic state that is 1 meV an atom lower, which isn't used.", "method": "Plane-wave PAW DFT in our DFT code. rev-vdW-DF2 made the structures and vibrations, from starts that learned potentials proposed, and r²SCAN+rVV10, optB88-vdW and RPBE are single points on those structures. optB88-vdW is close kin to rev-vdW-DF2, so their agreement shows little, and RPBE has no dispersion, so it binds large fragments too weakly. A star marks what is adsorbed. Each fragment is alone in its cell on a clean face, where a film that grows is crowded and rough. Energies are electronic, with no zero-point energy unless they say so. The slab is Al32Ru32, with its lowest 32 atoms held, in a cell of 1.01 nm² by 22.5 Å, with a dipole correction. Its k-mesh is 2×2 shifted for structures and 3×3 for energies, which are extrapolated from a Gaussian smearing of 0.2 eV. Each energy had a search for lower electronic states. rev-vdW-DF2's also tested for a magnet, and the other methods have spin only where it found one. Wavenumbers are with the slab held still, so by the reduced mass the stretch of a bond to one of its atoms is too low, by up to about half where that atom is much the lighter. Reactants and products are each at their lowest found, and apart, from runs that aren't among those timed here. Free molecules and solids were relaxed in rev-vdW-DF2 too, in cells and meshes of their own, and each method has one cutoff for them and the slab. Atoms count as bonded within 1.22 times the sum of their covalent radii plus 0.1 Å, and hollows of different stacking aren't told apart.", "search": "The learned potential PET-MAD began 18 scans and 40 guesses with the bonds half made, and refined the lowest, which it also tried at 24 other places. Another learned potential climbed from 32 copies of the lowest tops. DFT tried 4 of the lowest paths, and a lower one may exist. Moves between sites and conformers are taken to be faster than the step. One calculator jumped between all these structures, which is the likely cause of any warning on its trajectory's energy.", "known_errors": ["Against 15 barriers of small molecules on Ru, Rh, Ir and NiAl, derived from measurements (three are those of functionals that match molecular beams, one of them RPBE), the mean absolute error was 0.41 eV (46% of the mean size) in rev-vdW-DF2, 0.50 (55%) in r²SCAN+rVV10, 0.35 (39%) in optB88-vdW and 0.16 (18%) in RPBE. On average rev-vdW-DF2 put the 7 from the gas 0.56 eV (77%) too low, the 5 splittings on the surface 0.29 eV (31%) too low and the 3 recombinations 0.28 eV (22%) too high. In rev-vdW-DF2, 29 differences between them of over 0.2 eV (0.87 on average) were 58% off, and 86% had the right sign. So rev-vdW-DF2 missed our pass mark (0.2 eV and 25%, with differences under 50% off and 85% right in sign). RPBE met it. Trends between faces are barely tested. No measured case had a halogen, a precursor or a large ligand, or was on Mo or a silicide.", "A random 162 steps were searched again on PET-MAD alone, about three times as hard and from another seed. In rev-vdW-DF2 its top was over 0.1 eV lower (about 14% of a typical barrier) in 24, and that much higher in 11. Only 10 of the lower ones were converged saddles that lead to the products, and those were at most 0.5 eV lower.", "As a test of the program alone, VASP made r²SCAN+rVV10 single points on the same structures for 1099 steps of smaller fragments without spin. Its barriers differed from our DFT code's by a mean 0.004 eV (0.6% of their mean size), and by at most 0.03."], "outcome": "The top is a saddle that was converged on DFT's forces, with a negative curvature along its mode. DFT relaxations from its two sides gave the structures before and after it. Those could stop at 0.05 eV/Å, so either may be a shelf and no true minimum.", "top_above_the_reactants_eV": {"rev-vdW-DF2": 1.14, "r²SCAN+rVV10": 1.2, "optB88-vdW": 1.17, "RPBE": 1.31, "range": "0.17 eV, 14% of their mean size (0.06 eV without RPBE)"}, "top_above_the_free_molecule_eV": {"rev-vdW-DF2": 0.07, "r²SCAN+rVV10": 0.02, "optB88-vdW": 0.12, "RPBE": 0.69, "range": "0.67 eV, 298% of their mean size (0.10 eV without RPBE)", "signs": "too near zero to tell"}, "reaction_energy_eV": {"rev-vdW-DF2": -0.22, "r²SCAN+rVV10": -0.36, "optB88-vdW": -0.17, "RPBE": -0.06, "range": "0.30 eV, 148% of their mean size (0.19 eV without RPBE)", "signs": "agree"}, "rates": {"about": "By transition-state theory, at kT/h over the highest in free energy of the top and the two sides, with no tunnelling, diffusion or count of equivalent paths. Where two fragments meet, a constant is per site, and is to be multiplied by both coverages. The adsorbate's atoms vibrate harmonically on a rigid slab, with imaginary modes and those under 50 cm⁻¹ raised to that, which understates the entropy of what is loosely bound.", "°C": [200, 300, 400], "forward": {"rev-vdW-DF2_zero_point_change_to_the_top_eV": -0.18, "rev-vdW-DF2_prefactor_over_the_top_at_300_°C_per_s": "8.1e+11", "log10_rate_constant_per_s": {"rev-vdW-DF2": [1.7, 3.5, 4.7], "r²SCAN+rVV10": [1.1, 3.0, 4.3], "optB88-vdW": [1.4, 3.2, 4.5], "RPBE": [-0.2, 1.9, 3.4], "range": [1.9, 1.6, 1.3], "range_without_RPBE": [0.6, 0.5, 0.4]}}, "backward": {"rev-vdW-DF2_zero_point_change_to_the_top_eV": -0.03, "rev-vdW-DF2_prefactor_over_the_top_at_300_°C_per_s": "1.7e+13", "log10_rate_constant_per_s": {"rev-vdW-DF2": [-1.0, 1.6, 3.4], "r²SCAN+rVV10": [-3.0, -0.1, 1.9], "optB88-vdW": [-0.8, 1.7, 3.5], "RPBE": [-1.1, 1.5, 3.3], "range": [2.2, 1.8, 1.6], "range_without_RPBE": [2.2, 1.8, 1.6]}}, "from_the_gas": {"about": "Of an ideal gas that is trapped at every collision, and then either leaves or takes this step, on 15 sites a nm².", "collisions_per_site_and_s_at_10_Pa": [20000.0, 18000.0, 16000.0], "log10_chance_per_collision": {"rev-vdW-DF2": [-3.2, -3.1, -3.0], "r²SCAN+rVV10": [-2.7, -2.7, -2.7], "optB88-vdW": [-3.7, -3.5, -3.4], "RPBE": [-9.8, -8.5, -7.6], "range": [7.1, 5.8, 4.9], "range_without_RPBE": [1.0, 0.8, 0.7]}}}, "in_rev-vdW-DF2": {"apart": {"NH3*": "N to 1 Ru", "H*": "H to 2 Ru", "NH2*": "N to 2 Ru"}, "along_the_path": {"before": {"eV_against_the_top_on_the_structures_mesh": -0.7, "parting_N1–H2_Å": 1.03, "bonded": "N to 1 Al"}, "top": {"eV_against_the_top_on_the_structures_mesh": 0.0, "parting_N1–H2_Å": 1.41, "bonded": "N to 1 Al and 1 Ru; H to 1 Ru"}, "after": {"eV_against_the_top_on_the_structures_mesh": -1.24, "parting_N1–H2_Å": 2.79, "bonded": "N to 1 Al and 1 Ru; H to 2 Ru"}}, "at_the_top": {"bonds_to_the_slab_Å": {"N1–Al(s)": [2.04], "N1–Ru(s)": [2.31], "H2–Ru(s)": [1.69]}, "own_bonds_Å": {"N1–H3": 1.03, "N1–H4": 1.03}, "bader_charge_e": -0.35, "bader_charges_e": {"N1": -1.21, "H2": 0.11, "H3": 0.37, "H4": 0.38}, "work_function_eV": {"clean": 4.91, "with_it": 4.35}, "d_band_centre_of_the_bonded_atoms_when_clean_eV": -0.83, "largest_move_of_a_slab_atom_Å": 0.12, "wavenumbers_cm-1": "1116i 154 234 279 410 589 893 963 1487 1730 3287 3400", "structure_Å": "N1 0.00 0.00 1.80; H2 -0.27 1.38 1.68; H3 0.87 0.13 2.34; H4 -0.75 -0.30 2.44; Al(s) 0.28 -1.12 0.12; Ru(s) -0.68 1.34 0.04"}}, "notes": ["No barrier was sought between the gas and its adsorbed state."], "run_times": ["a search for a fragment's poses with the learned potential PET-MAD (68 atoms): 84 s on 16 vCPUs (Intel Xeon).", "a search for a step's saddles with the learned potential PET-MAD (68 atoms): 1,241 s on 16 vCPUs (Intel Xeon).", "rev-vdW-DF2 search for a saddle and its ends in our DFT code, with the learned potential PET-MAD choosing the steps, 2 runs (68 atoms): 255 to 403 s each on 16 vCPUs (AMD EPYC, Intel Xeon).", "rev-vdW-DF2 relaxation of a slab in our DFT code (64 atoms): 22 s on 16 vCPUs (AMD EPYC).", "rev-vdW-DF2 single point on a slab in our DFT code, with a search for lower electronic states, 3 runs (64 to 68 atoms): 40 to 566 s each on 16 vCPUs (Intel Xeon).", "r²SCAN+rVV10 single point on a slab in our DFT code, with a search for lower electronic states, 2 runs (64 to 68 atoms): 60 to 162 s each on 16 vCPUs (AMD EPYC, Intel Xeon).", "optB88-vdW single point on a slab in our DFT code, with a search for lower electronic states, 2 runs (64 to 68 atoms): 30 to 61 s each on 16 vCPUs (AMD EPYC, Intel Xeon).", "RPBE single point on a slab in our DFT code, with a search for lower electronic states, 2 runs (64 to 68 atoms): 22 to 37 s each on 16 vCPUs (Intel Xeon).", "searches for saddles and their ends with a learned potential, and not DFT (68 atoms): 8 s on one shared H100.", "rev-vdW-DF2 force constants of an adsorbate by finite differences in our DFT code (68 atoms): 291 s on 16 vCPUs (Intel Xeon)."]}